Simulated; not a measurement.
{"formula": "Hf2Fe2Si2C", "space_group": "C2/m", "property": "magnetic moments under pressure", "method": {"name": "r²SCAN, from cells of slightly less and more volume with the shape and atoms relaxed, at 0 K", "program": "dft", "known_error": "In our tests of r²SCAN on three strongly magnetic metals, the net moment's fall with pressure was within 12% of the measured one in two of them, but three times too small in YFe₂, and in 29 crystals whose d ln m/d ln V was 1 or more, another meta-GGA found no magnetic order in half, and typically differed by a factor of two in the rest."}, "notes": ["The values leave out spin–orbit coupling.", "The remaining notes are on the crystal's structure and ground state.", "r²SCAN puts the magnetic metals Cr, Fe and Co too low in energy beside many of their compounds, so one that has been made can seem unstable, most of all where that element is among its competing phases."], "caution": "The crystal's structure or ground state is in some doubt; see the notes after the results.", "values": {"log_moment_slope_with_log_volume": null, "hydrostatic_bulk_modulus_GPa": 162}, "structure": {"cell": {"a": 10.012, "b": 3.678, "c": 6.372, "beta": 127.84}, "sites": [["Hf", "4i", 0.4378, 0, 0.7055], ["Fe", "4i", 0.2062, 0, 0.0974], ["Si", "4i", 0.1515, 0, 0.6897], ["C", "2a", 0, 0, 0]], "relaxed_in": "r²SCAN", "starting_structure": "a calculated one from the Alexandria database"}, "ground_state": {"method": "r²SCAN", "program": "dft", "energy_above_hull_meV_per_atom": 127, "magnetic_order": "antiferromagnetic"}, "notes_on_the_results": {"notes": ["With 2% less and more volume (steps of 0.02 in ln V), and the shape and atoms relaxed, in the same magnetic order, the pressure changes by +3.41 and −3.06 GPa, which is a bulk modulus of 162 GPa. Each 1% of volume changes a by 0.40%, b by 0.24% and c by 0.38%, and the angles too.", "The moments are lost when squeezed, so no slope is given. From the squeezed cell to the stretched one, the integral of the spin density's size is 0.000, 0.218 and 0.312 μB per atom.", "The remaining notes are on the crystal's structure and ground state.", "DFT often gives a metal weak moments that the real one lacks, so this one's may not be real."]}, "run_times": {"this_property": ["r²SCAN relaxation in a fixed cell, 11 runs (14 atoms, 480 k-points, spin-polarised): from 38 s (2 steps) to 2.1 min (3 steps) on 16 vCPUs, summing to 14 min."]}}